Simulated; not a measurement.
{"material": "Fm-3m HfN(100) on I4/mmm MoSi₂(001)", "family": "joints between two conductors", "design": {"substrate": "MoSi2", "film": "HfN", "fit": 1}, "method": "One abrupt interface between two stoichiometric slabs in vacuum, at 0 K, with the film strained to the substrate. Indices are on the axes of each space group's standard setting. Each crystal was relaxed beforehand in r²SCAN+rVV10 in VASP. The learned potential PET-MAD ranked its faces and endings, and with D3 chose the arrangement, and but for magnetic metals and some other magnets set the film's thinning and inner displacements and each slab's far face, which DFT holds as they are. r²SCAN+rVV10 in our DFT code (PAW, 480 eV, dipole correction) relaxed up to 6 Å on each side of the interface, and the same atoms of each slab alone, for up to three pairs of endings. The values are those of the pair with the highest work of separation less the cost of its two cuts, which is the potential's less what the bare slabs gain in DFT.", "check_against_measurements": {"summary": "The works were compared with published values for 30 pairs. The 6 pairs of solid elements, whose values rest on estimated surface energies, were 0.27 J/m² off (root mean square), but the 24 of a metal on a carbide, nitride or boride, mostly measured as liquid drops and then raised by 28% (the median by which the solid metals' calculated surface energies exceed their liquids' measured surface tensions), were 1.3 J/m² too high on average, and their differences hardly beat predicting none (1.15 against 1.26 J/m²). The work functions of 41 faces, nearly all of elements, were 0.31 eV off, and 0.11 eV too low on average. Works between other compounds, and the distance, are unchecked. About a fifth of the library was added after this comparison: most of its magnets, ordered alloys and semimetals, every crystal of over 24 atoms, and those with Pr, Nd or a noble gas.", "properties": {"work of separation": {"bar": "missed, with an error in a change of 1.18 J/m², against a bar of 0.45 and 1.44 for predicting no change", "least_change_taken_as_resolved": "1.45 J/m²"}, "contact potential": {"bar": "missed, with an error in a change of 0.41 eV, against a bar of 0.30 and 0.82 for predicting no change", "least_change_taken_as_resolved": "0.45 eV"}}}, "warnings": ["Nothing tests how far the two crystals would react in time, or whether this interface could be grown. Other faces, endings or oxygen contents can give very different values."], "substrate": {"formula": "MoSi2", "space_group": "I4/mmm", "lattice_lengths_A": [3.198, 3.198, 7.817], "face": "(001)", "cells_in_the_ending": 1, "outer_planes_before_relaxing": "Si, Mo at 1.3 Å, Si at 2.6 Å", "on_the_relaxed_bare_face": "each element's outermost atom lies at a depth of 0.0 Å for Si and 1.2 Å for Mo", "bare_work_function_eV": 4.57}, "film": {"formula": "HfN", "space_group": "Fm-3m", "lattice_lengths_A": [4.514, 4.514, 4.514], "face": "(100)", "cells_in_the_ending": 1, "outer_planes_before_relaxing": "HfN, HfN at 2.3 Å", "on_the_relaxed_bare_face": "each element's outermost atom lies at a depth of 0.0 Å for N and 0.2 Å for Hf", "note": "The lattice lengths are the unstrained crystal's, and the bare levels the strained film's.", "bare_work_function_eV": 2.2}, "fit": "1 cell of HfN(100) on 1 of MoSi₂(001), with [01-1] along [100], in 10.2 Å² and 21 atoms; the film is strained by +0.2% and +0.2% in the plane and +0.2% along its normal", "values": {"work_of_separation_J_per_m2": 2.94, "shortest_distance_across_A": 1.86, "contact_potential_eV": -2.37}, "standard_errors": {}, "definitions": {"work_of_separation_J_per_m2": "The energy to part the interface into two relaxed slabs, with the film still strained.", "shortest_distance_across_A": "The shortest distance between an atom of the substrate and one of the film.", "contact_potential_eV": "The film's work function less the substrate's, on the bare faces that join."}, "search": ["the learned potential PET-MAD, with D3's dispersion, relaxed 32 placings, and has a work of separation of 2.72 J/m² for this one", "MoSi₂ ends, before relaxing and in one cell of its face, in Si, Mo at 1.3 Å, Si at 2.6 Å", "HfN ends, before relaxing and in one cell of its face, in HfN, HfN at 2.3 Å"], "other_endings": [], "bonding": "shortest distance across 1.86 Å (N–Si, the film's atom first); contacts within 1.17 times their covalent radii and 0.7 Å of both atoms' shortest: N–Si 9.8 per nm² at 1.86 Å, Hf–Mo 9.8 per nm² at 3.11 Å", "structure": {"cell_A": [[3.198, 0.0, 0.0], [0.0, 3.198, 0.0], [0.0, 0.0, 38.4]], "symbols": "Si Mo Si Si Mo Si Si Mo Si Hf N Hf N Hf N Hf N Hf N Hf N", "substrate_atoms": 9, "positions_from_the_learned_potential_A": [[1.6, 1.6, 7.51], [3.2, 3.2, 8.75], [1.6, 1.6, 10.0], [3.2, 0.0, 11.31], [1.6, 1.6, 12.58], [3.2, 0.0, 13.85], [1.6, 1.6, 15.14], [3.2, 0.0, 16.45], [1.6, 1.6, 17.65], [1.6, 1.6, 30.69], [0.0, 0.0, 30.89], [3.19, 0.0, 28.54], [1.6, 1.6, 28.56], [1.59, 1.6, 26.29], [3.19, 0.0, 26.29], [3.19, 3.2, 24.02], [1.59, 1.6, 24.06], [1.59, 1.6, 21.82], [3.2, 0.0, 21.74], [3.19, 3.2, 19.52], [1.6, 1.6, 19.53]], "relaxed_positions_A": [[1.6, 1.6, 7.51], [3.2, 3.2, 8.75], [1.6, 1.6, 10.0], [3.2, 0.0, 11.31], [1.6, 1.6, 12.58], [3.2, 0.0, 13.87], [1.6, 1.6, 15.18], [3.2, 0.0, 16.51], [1.6, 1.6, 17.69], [1.6, 1.6, 30.73], [0.0, 0.0, 30.93], [3.2, -0.0, 28.57], [1.6, 1.6, 28.6], [1.6, 1.6, 26.32], [3.19, 0.0, 26.32], [3.19, 3.2, 24.05], [1.6, 1.6, 24.12], [1.6, 1.6, 21.86], [3.19, 0.0, 21.83], [3.19, 3.2, 19.63], [1.6, 1.6, 19.55]], "largest_force_eV_per_A": 0.04}, "run_times": ["structure search with the learned potential PET-MAD and D3 (21 atoms): 63 s on 16 vCPUs (AMD EPYC).", "r²SCAN+rVV10 relaxation of a slab in our DFT code, 3 runs (9 to 21 atoms): 22 to 39 s each on 16 vCPUs (AMD EPYC, Intel Xeon).", "r²SCAN+rVV10 single point of a slab in our DFT code, 3 runs (9 to 21 atoms): 6 to 41 s each on 16 vCPUs (AMD EPYC)."]}